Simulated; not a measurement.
{"formula": "TaCo2Ru", "space_group": "P4/mmm", "property": "altermagnetism and spin splitting", "method": {"name": "r²SCAN", "program": "dft", "known_error": "Its classing of a given order agreed with a second analysis for all 137 antiferromagnets in our tests, so it is as sure as the calculated order and structure."}, "notes": ["The values leave out spin–orbit coupling.", "The remaining notes are on the crystal's structure and ground state.", "r²SCAN puts the magnetic metals Cr, Fe and Co too low in energy beside many of their compounds, so one that has been made can seem unstable, most of all where that element is among its competing phases.", "r²SCAN can give a metal moments that are too large, or that the real one lacks, and can choose the wrong order."], "values": {"is_altermagnet": false, "largest_spin_moment_within_a_sphere_μB": 1.43, "best_other_order_less_best_altermagnet_meV_per_magnetic_atom": -19}, "structure": {"cell": {"a": 3.773, "c": 3.68}, "sites": [["Ta", "1a", 0, 0, 0], ["Co", "2e", 0, 0.5, 0.5], ["Ru", "1c", 0.5, 0.5, 0]], "relaxed_in": "r²SCAN", "starting_structure": "a calculated one from the Alexandria database"}, "ground_state": {"method": "r²SCAN", "program": "dft", "energy_above_hull_meV_per_atom": 61, "magnetic_order": "antiferromagnetic"}, "notes_on_the_results": {"notes": ["In the calculated order, spins are opposed in all of the Co–Co pairs at 2.67 Å and in all at 3.68 Å. The real crystal's pattern can be another.", "It isn't an altermagnet, since a translation takes one spin's atoms to the other's, which makes the two spins' bands the same at every k-point. Of the orders that were searched, the best altermagnet lies 19 meV per Co higher. That compares the best order of each sort on the structure and k-points of the search's rougher runs, and so leaves out what each gains by relaxing."]}}